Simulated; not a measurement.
{"formula": "Zr8Bi", "space_group": "I4/mmm", "property": "optical response and colour of a metal", "method": {"name": "r²SCAN", "program": "dft", "known_error": "In our tests on 21 metals, its reflectance near 633 nm missed the measured one by 4 percentage points in the median, but by 19 to 28 in copper, TiN and AuAl₂, and in an earlier test by 38 in VN."}, "notes": ["The spectrum is that of independent particles, without local fields or spin–orbit coupling. The free electrons' damping isn't calculated, but taken as 0.1 eV. The transitions between bands are smeared by 0.1 eV, and their lifetimes, which would smooth peaks and dips, are left out.", "A reflectance is a flat surface's at normal incidence, and the colour is that of its mirror reflection in daylight. They and ε are means over polarisations. The film is free-standing and has that mean ε, and the sunlight is AM1.5G. The sphere is far smaller than the wavelength, and a value for a range is a mean over photon energy.", "The lowest plasmon is taken as the first energy at which ε₁ rises through zero with an ε₂ under 2, or under 5 if that zero is sharp. The strongest peak of energy loss can lie far higher. Over 8 eV ε₁ often grazes zero, so the plasmon can be many eV wide, and another zero could have counted. Its energy hasn't been tested against measurement."], "structure": {"cell": {"a": 9.897, "c": 4.291}, "sites": [["Zr", "8h", 0.3307, 0.3307, 0], ["Zr", "8i", 0.3351, 0, 0], ["Bi", "2a", 0, 0, 0]], "relaxed_in": "r²SCAN", "starting_structure": "a calculated one from the Alexandria database"}, "values": {"unscreened_plasma_energy_of_free_electrons_eV": 2.9, "least_unscreened_plasma_energy_over_polarisations_eV": 2.7, "polarisation_of_plasmon_and_onset": "none, as they are those of the mean ε", "lowest_plasmon_eV": 16.44, "interband_onset_eV": null, "reflectance_percent": {"450 nm": 53, "550 nm": 58, "633 nm": 59, "650 nm": 59}, "permittivity_at_633_nm": {"ε1": -3.1, "ε2": 24}, "interband_ε2": {"0.5 eV": 99, "0.75 eV": 68, "1 eV": 53, "1.25 eV": 37, "1.5 eV": 28, "2 eV": 23, "3 eV": 16, "5 eV": 8.0}, "plasmonic_quality_−ε1/ε2_at_633_nm": 0.13, "colour_CIELAB": {"L*": 80, "a*": 0, "b*": 4, "C*": 4}, "sunlight_absorbed_by_an_opaque_piece_percent": 38, "daylight_through_a_10_nm_film_percent": 21, "width_of_hyperbolic_range_eV": 0.0, "absorption_of_a_small_sphere_in_water_um2_per_um3": {"400 to 700 nm": 14, "700 to 1350 nm": 4.4}, "mean_interband_ε2_from_800_to_2500_nm": 53}, "ground_state": {"method": "r²SCAN", "program": "dft", "energy_above_hull_meV_per_atom": 41, "magnetic_order": "none"}, "notes_on_the_results": {"notes": ["The free electrons' plasma energy is 2.90 eV (3.0 across c and 2.7 along c). With the transitions between bands, the lowest plasmon lies at 16.44 eV, where the mean ε₁ rises through zero and ε₂, with the free electrons' part, is 0.38.", "The mean ε₂ of the transitions between bands is already over 1 at 0.3 eV, the lowest energy that is looked at, so no onset is given. A clear window, in which it stays under 1 just above the plasmon, is looked for only where the plasmon lies under 5 eV.", "At 633 nm, depending on the polarisation, it reflects 60% across c and 55% along c, a contrast of 5 points.", "The absorption of a small sphere of it in water has no strong, clear peak between 0.5 and 5 eV, but rises to 66 μm² per μm³ by 5 eV. The sphere's plasmon needs ε₁ near −3.5 and a small ε₂.", "From 2.67 eV to 3.43 eV, ε₁ is negative for one polarisation and positive for another, and that is the widest of several such stretches. But to count as hyperbolic it has to be larger in size than ε₂ in both, and no such range is 0.05 eV wide. Within that stretch it comes nearest at 2.92 eV, where ε is −3.5 + 17i across c and 2.0 + 16i along c."]}, "run_times": {"this_property": ["r²SCAN single point with independent-particle optics (9 atoms, 320 k-points, 80-point k-mesh for the optics, 157 bands, k·p interpolation between the k-points): 71 s on 4 vCPUs (AMD EPYC)."]}}